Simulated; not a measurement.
{"film": "amorphous In–Ga–Zn oxide (In:Ga:Zn = 4:2:3)", "defect": "one H in an oxygen vacancy", "method": "Plane-wave PAW DFT in VASP 6.6.1, with the potentials In_d, Ga_d_GW, Zn, O and H, at 450 eV, in a periodic amorphous cell of about 72 metal atoms, made self-consistent at the one k-point (¼, ¼, ¼). Each run begins with a rough one in PBEsol, which in a charged cell gives a BRMIX warning, as it starts from neutral atoms. Every run is a single point at a structure that r²SCAN relaxed in our DFT code, in a cell that a learned potential had quenched. A defect's structure is a minimum from a search about one site. It needn't be the lowest there, nor its charge the stable one. The cell has one defect for about 100 O, and a uniform background cancels any charge. Its O are matched to the perfect film's by the least movement, which also names any vacant site, and a distance from the defect is from the nearest of that site and its H. r²SCAN and LAK are meta-GGAs, and HSE06 is a screened hybrid. A quadrupole coupling, as NMR sees it, is C_Q = eQV_zz/h, where V_zz is the largest principal value in size of the electric field gradient at the nucleus, with the atoms at rest and no spin. η is that tensor's asymmetry, from 0 to 1, and near 1 the sign of C_Q means little. Q is 2.85783 for ²H, −25.58 for ¹⁷O, 772 for ¹¹⁵In, 107 for ⁷¹Ga and 122 for ⁶⁷Zn, in mb (Pyykkö, Mol. Phys. 116, 1328, 2018), the last good to 8%. The cores are frozen, so their polarisation is left out. The atoms described are any H, any hydroxyl's O, the nearest metal to any H on metal and, where electrons are trapped, the nearby metal or pair of metals whose spheres gain most s electrons in r²SCAN. Beside an H, those must also match the metals that hold the electrons in our DFT code. If that leaves no O or no metal, the most changed one is added, which is that within 4 Å whose 1s level the defect moves most, up or down. In, Ga and Zn count as bonded to O within 2.65, 2.35 and 2.5 Å, and to H within 2.45, 2.2 and 2.25, and H to O within 1.3.", "film's_making": "The film is modelled by 6 cubic, periodic and stoichiometric cells of 168 atoms, with no surface and no hydrogen of their own. A learned potential cooled each from a melt, at 10 K/ps from 1,900 to 700 K, at no pressure. 2 more of this film's cells were dropped for beginning to crystallise. r²SCAN relaxed the cells to zero pressure, though a cube keeps a shear stress of about 1 GPa, and aged them: it put a vacancy (neutral, and +2) or a proton at each O, or a hydride beside each metal atom, relaxed, undid that and relaxed again, and kept any form that was over 0.04 eV lower with no O–O or metal–metal bond. A wider search can still find lower ones. A sputtered or ALD film isn't made so, and its structure may differ.", "known_errors": "Against PySCF's r²SCAN with all electrons in 11 small molecules, the gradients at In, Ga and Zn were on average 10 to 12% too small with the usual potentials, and 2 to 4% with semicore ones, which free the next s and p shells. With either they were about 4% too small at O, and 3% too large at H. In four cells of amorphous InGaZnO₄, semicore potentials raised In's by 10%, Ga's by 9% and Zn's by 4%. No value here is corrected for that. In five defects' cells with the usual potentials, a cutoff of 600 eV or four k-points moved an element's in r²SCAN by under 1% on average. No larger cell was tried, and no second code has repeated a film.", "lab_check": "Against seven measured couplings of Zn, Ga and O in crystalline oxides and hydroxides, r²SCAN's median miss was 20%, which misses our bar of 15%, LAK's 20% and HSE06's 18%. r²SCAN's were 20 to 26% too small at three Ga, 43% at the one Zn, and up to 17% too large at three O. With semicore potentials, which we tried afterwards, its median miss was 18%. We found none at In or H, or in a film.", "series": "Quadrupole couplings: single H atoms in oxygen vacancies in amorphous In–Ga–Zn oxide (In:Ga:Zn = 4:2:3)", "cell": {"name": "cell 4, site 132", "atoms_with_no_defect": "In32 Ga16 Zn24 O96", "side_Å": 12.96, "film's_density_g/cm³": 6.04}, "charge": "+1", "hydrogen_is": "H on metal", "metals_about_the_vacant_site_in_the_perfect_film": "In3Zn", "atoms_within_4_Å_of_the_defect_or_described_below,_by_their_numbers_in_this_cell,_xyz_in_Å": "the vacant site: -0.06 0.72 -0.02; H 167: 0.00 0.00 0.00; In 6: 1.74 -0.67 -0.32; In 24: -1.88 -0.22 0.15; Zn 53: -0.14 1.82 -2.18; O 100: 2.23 0.99 0.91; O 92: -2.00 0.99 -1.70; O 121: -2.40 1.70 0.89; In 0: -0.76 2.43 1.98; O 145: -1.61 -0.95 2.14; O 86: 0.37 3.53 0.67; O 91: 1.10 -2.38 -1.30; O 146: -1.94 -1.85 -1.19; O 152: 0.38 0.19 -3.01; Zn 63: 2.19 2.82 0.19; O 118: 1.90 2.57 -1.81; O 83: 2.46 -1.83 1.31; O 114: 0.29 1.16 3.31; In 1: -0.65 -3.38 -0.60; In 31: 2.19 0.05 2.81; In 8: -1.78 -0.62 -3.15; O 144: 3.35 -0.31 -1.63; In 21: -3.10 2.74 -1.08; O 109: -0.55 3.70 -2.47", "nuclei": [{"nucleus": "²H of atom 167", "is": "an H on metal", "neighbours_(and_how_many_O_each_metal_has)": "In at 1.89 Å (4 O), In at 1.90 Å (5 O); nearest O at 2.60 and 2.81 Å", "C_Q_MHz": {"r²SCAN": 0.068, "LAK": 0.071, "HSE06": 0.07}, "η": {"r²SCAN": 0.1, "LAK": 0.09, "HSE06": 0.1}}, {"nucleus": "¹⁷O of atom 92", "is": "the most changed O within 4 Å", "neighbours_(and_how_many_O_each_metal_has)": "Zn at 2.09 Å (4 O), In at 2.16 Å (5 O), In at 2.17 Å (6 O), In at 2.22 Å (5 O)", "from_the_defect_Å": 2.58, "in_the_perfect_film": "In at 2.12 Å (6 O), In at 2.14 Å (5 O), In at 2.20 Å (6 O), Zn at 2.26 Å (5 O)", "moved_from_there_Å": 0.3, "in_the_perfect_film_in_r²SCAN": {"C_Q_MHz": -3.55, "η": 0.36}, "C_Q_MHz": {"r²SCAN": -2.42, "LAK": -2.22, "HSE06": -2.66}, "η": {"r²SCAN": 0.71, "LAK": 0.78, "HSE06": 0.62}}, {"nucleus": "¹¹⁵In of atom 6", "is": "the nearest metal to an H on metal", "neighbours": "O at 2.07, 2.11, 2.12 and 2.13 Å; H at 1.89 Å; nearest metal In at 3.25 Å", "from_the_defect_Å": 1.89, "in_the_perfect_film": "O at 2.08, 2.13, 2.14, 2.14 and 2.17 Å; nearest metal In at 3.19 Å", "moved_from_there_Å": 0.19, "in_the_perfect_film_in_r²SCAN": {"C_Q_MHz": -232, "η": 0.96}, "C_Q_MHz": {"r²SCAN": -218, "LAK": -216, "HSE06": -233}, "η": {"r²SCAN": 0.89, "LAK": 0.88, "HSE06": 0.84}}], "other_atoms_within_4_Å": {"columns": "the atom (and its neighbours), its distance from the defect in Å, C_Q in MHz in the perfect film in r²SCAN, the same here in r²SCAN, LAK and HSE06, and η here in r²SCAN", "rows": ["In 24 (5 O and 1 H, was 6 O) 1.90 116 -114 -113 -120 0.76", "Zn 53 (4 O, was 5 O) 2.43 13.4 38.6 39.5 38.9 0.77", "O 100 (In2Zn2) 2.48 3.12 3.88 3.62 4.05 0.35", "O 121 (In4) 2.70 -3.40 -3.85 -3.69 -4.00 0.34", "In 0 (4 O, was 5 O) 2.73 100 -89 -89 -95 1.00", "O 145 (In2Ga) 2.85 4.06 4.20 3.80 4.49 0.45", "O 86 (In2Zn2) 2.92 -2.63 -3.45 -3.28 -3.66 0.51", "O 91 (In3) 2.93 5.24 4.93 4.50 5.20 0.32", "O 146 (In3Zn) 2.93 2.61 2.47 2.27 2.64 0.73", "O 152 (In2Zn2) 3.04 2.54 2.48 2.29 2.60 0.07", "Zn 63 (5 O) 3.08 -11.0 -11.9 -12.3 -12.4 0.94", "O 118 (In2Zn2) 3.24 2.43 2.38 2.23 2.56 0.54", "O 83 (In3Ga) 3.34 3.16 3.30 3.07 3.40 0.57", "O 114 (In4) 3.37 2.18 2.58 2.44 2.69 0.86", "In 1 (5 O) 3.49 -128 136 135 143 0.75", "In 31 (6 O) 3.57 211 226 224 236 0.62", "In 8 (6 O) 3.67 -162 -117 -117 -121 0.17", "O 144 (In2Ga) 3.74 4.90 5.07 4.74 5.33 0.06", "In 21 (5 O) 3.81 202 -177 -174 -187 0.88", "O 109 (In3Zn) 3.89 -0.72 -1.16 -1.13 -1.17 0.82"]}, "run_times": ["r²SCAN ground state, with core levels and field gradients, in VASP, 2 runs (168 atoms): 431 to 614 s each on 16 vCPUs (AMD EPYC, Intel Xeon).", "LAK ground state, with core levels and field gradients, in VASP (168 atoms): 961 s on 16 vCPUs (AMD EPYC).", "HSE06 ground state, with core levels and field gradients, in VASP (168 atoms): 2,983 s on 16 vCPUs (AMD EPYC)."]}